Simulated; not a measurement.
{"formula": "LaCuAl3", "space_group": "I-4m2", "property": "plasma frequency and Fermi velocity", "method": {"name": "r²SCAN", "program": "The DFT code and BoltzTraP2 26.3.1", "known_error": "In our tests on 28 metals, its plasma frequencies missed the measured ones by 13% in the median and were mostly too high, most of all in the magnets Fe and FeSn, at 1.7 and 2.6 times the measured."}, "notes": ["BoltzTraP2 interpolated the bands from 444 irreducible k-points. The sums over the Fermi surface are at 300 K, without spin–orbit coupling. The plasma frequency is Drude's, unscreened. All electrons are taken to have one mean free path λ, which isn't calculated. Correlations that make electrons heavier are left out."], "caution": "The crystal's structure or ground state is in some doubt; see the notes after the results.", "structure": {"cell": {"a": 4.274, "c": 10.908}, "sites": [["La", "2a", 0, 0, 0], ["Cu", "2c", 0, 0.5, 0.25], ["Al", "2d", 0, 0.5, 0.75], ["Al", "4e", 0, 0, 0.3804]], "relaxed_in": "r²SCAN", "starting_structure": "a guess, made by putting other elements into another crystal's structure, and relaxing or resizing it with learned potentials"}, "values": {"plasma_frequency_eV": 4.24, "rms_fermi_velocity_1e5_m_per_s": 6.83, "resistivity_times_mean_free_path_1e-16_ohm_m2": 19.7, "lowest_plasma_frequency_eV": 3.54, "highest_plasma_frequency_eV": 4.55, "resistivity_times_mean_free_path_along_best_axis_1e-16_ohm_m2": 18.3, "resistivity_times_mean_free_path_along_worst_axis_1e-16_ohm_m2": 23.4}, "ground_state": {"method": "r²SCAN", "program": "dft", "energy_above_hull_meV_per_atom": 83, "magnetic_order": "none"}, "notes_on_the_results": {"notes": ["The plasma frequency is 4.55 eV in the ab plane and 3.54 along c, with a root mean square of 4.24. On their own k-mesh, these sums have 0.29 states per eV and atom at the Fermi level.", "The resistivity times λ is 18.3 × 10⁻¹⁶ Ω m² in the ab plane and 23.4 along c, with a harmonic mean of 19.7.", "The remaining notes are on the crystal's structure and ground state.", "The crystal lies 83 meV per atom above another structure of this formula, one from the Materials Project in space group I4mm."]}, "run_times": {"this_property": ["r²SCAN single point with band energies, 4 runs (5 atoms, 512 k-points): from 16 s (bands at 89 k-points) to 39 s (bands at 320 k-points) on 4 vCPUs (Intel Xeon), summing to 1.8 min.", "r²SCAN single point with band energies (5 atoms, 512 k-points, bands at 444 k-points): 5 s on 16 vCPUs (Intel Xeon).", "BoltzTraP2, band interpolation and Boltzmann transport, 3 runs (5 atoms, 3 bands): from 5 s (180 irreducible k-points) to 8 s (444 irreducible k-points) on 4 vCPUs (AMD EPYC), summing to 20 s.", "Together these used 9.9 vCPU-minutes."]}}